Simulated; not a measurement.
{"formula": "LiSn(NH2)3", "space_group": "P2_1/c", "property": "dielectric response", "method": {"name": "r²SCAN perturbation theory for the field, and r²SCAN+rVV10 finite displacements for the vibrations, at 0 K", "program": "dft"}, "notes": ["Harmonic stretches of bonds to H lie several per cent above the real ones.", "Any group that turns in the real crystal, and would add to the static permittivity, is held here in one orientation.", "The indices and the reflectance, at normal incidence, hold well below the gap and above the vibrations, and the polarisability is by Clausius and Mossotti's relation. A single permittivity is a mean over directions, and the single index and the reflectance follow from the mean electronic permittivity. The principal indices are listed lowest first, and the birefringence is their spread.", "Tensors have x along a and y in the plane of a and b, and a Born tensor is that of the atom at its site's listed position, with a row for each direction of the field. An element's sites are numbered in the structure's order.", "The listed frequencies are harmonic, at Γ and transverse, with each degenerate set given once. Stability away from Γ wasn't calculated.", "The values leave out spin–orbit coupling.", "The remaining notes are on the crystal's structure and ground state.", "The gap in r²SCAN+rVV10 is typically 20 to 30% too narrow, by our tests."], "structure": {"cell": {"a": 7.978, "b": 7.034, "c": 11.637, "beta": 134.88}, "sites": [["Li", "4e", 0.122, 0.012, 0.4703], ["Sn", "4e", 0.2041, 0.6451, 0.7275], ["N", "4e", 0.1617, 0.2226, 0.9267], ["N", "4e", 0.2511, 0.6978, 0.9307], ["N", "4e", 0.2537, 0.5589, 0.1974], ["H", "4e", 0.1969, 0.6679, 0.4245], ["H", "4e", 0.2078, 0.2171, 0.8647], ["H", "4e", 0.2753, 0.1362, 0.0245], ["H", "4e", 0.2891, 0.0191, 0.7863], ["H", "4e", 0.4072, 0.5486, 0.2256], ["H", "4e", 0.4267, 0.6944, 1.0355]], "relaxed_in": "r²SCAN+rVV10", "starting_structure": "a calculated one from the Materials Project"}, "values": {"static_permittivity": 4.81, "electronic_permittivity": 3.32, "ionic_permittivity": 1.49, "refractive_index": 1.82, "principal_refractive_indices": [1.806, 1.822, 1.836], "birefringence": 0.03, "reflectance_below_the_gap": 0.085, "electronic_polarisability_Å3_per_formula_unit": 12.0, "static_permittivity_tensor": [[4.79, 0, -0.1], [0, 4.79, 0], [-0.1, 0, 4.85]], "electronic_permittivity_tensor": [[3.34, 0, 0.02], [0, 3.26, 0], [0.02, 0, 3.35]], "born_charges_e": [{"site": "Li", "mean": 0.96, "tensor": [[0.95, -0.14, -0.02], [-0.07, 0.91, -0.19], [-0.04, -0.08, 1.03]]}, {"site": "Sn", "mean": 1.69, "tensor": [[1.77, -0.03, -0.02], [-0.05, 1.73, 0.1], [-0.05, 0.19, 1.55]]}, {"site": "N1", "mean": -1.26, "tensor": [[-1.43, -0.49, -0.46], [-0.21, -1.16, -0.1], [-0.61, -0.39, -1.18]]}, {"site": "N2", "mean": -1.2, "tensor": [[-1.36, 0.12, 0.42], [0, -0.92, 0.09], [0.74, -0.22, -1.31]]}, {"site": "N3", "mean": -1.26, "tensor": [[-1.09, 0.47, -0.02], [0.14, -1.77, -0.3], [-0.04, -0.26, -0.92]]}, {"site": "H1", "mean": 0.13, "tensor": [[0.25, -0.07, 0.05], [-0.04, 0.08, 0.04], [0.05, 0.04, 0.04]]}, {"site": "H2", "mean": 0.13, "tensor": [[-0.05, 0.07, 0.06], [0.04, 0.36, 0], [0.03, -0.03, 0.1]]}, {"site": "H3", "mean": 0.23, "tensor": [[0.21, 0.09, 0], [0.09, 0.18, 0.11], [-0.06, 0.16, 0.28]]}, {"site": "H4", "mean": 0.12, "tensor": [[0.23, -0.07, 0.14], [-0.05, 0.08, -0.12], [0.11, -0.1, 0.05]]}, {"site": "H5", "mean": 0.25, "tensor": [[0.3, -0.11, -0.06], [-0.16, 0.2, 0.04], [-0.02, 0, 0.26]]}, {"site": "H6", "mean": 0.21, "tensor": [[0.22, 0.03, -0.08], [0.02, 0.3, -0.13], [-0.1, -0.21, 0.11]]}], "infrared_active_frequencies_cm-1": [50, 53, 59, 73, 78, 95, 112, 117, 176, 193, 193, 205, 228, 247, 273, 333, 340, 360, 367, 398, 411, 414, 416, 447, 455, 467, 469, 476, 478, 492, 501, 542, 542, 612, 616, 676, 678, 723, 729, 756, 757, 800, 813, 829, 836, 1511, 1512, 1530, 1539, 1557, 1565, 3391, 3392, 3411, 3411, 3462, 3462, 3485, 3485, 3501, 3501, 3559, 3559], "permittivity_that_each_adds": [0.0, 0.0, 0.02, 0.03, 0.0, 0.0, 0.06, 0.03, 0.0, 0.0, 0.02, 0.01, 0.03, 0.01, 0.0, 0.0, 0.05, 0.01, 0.01, 0.01, 0.06, 0.02, 0.04, 0.14, 0.07, 0.0, 0.28, 0.02, 0.02, 0.17, 0.01, 0.02, 0.15, 0.03, 0.03, 0.03, 0.0, 0.01, 0.0, 0.02, 0.0, 0.01, 0.01, 0.02, 0.01, 0.0, 0.0, 0.0, 0.0, 0.0, 0.0, 0.0, 0.0, 0.0, 0.0, 0.0, 0.0, 0.0, 0.0, 0.0, 0.0, 0.0, 0.0], "other_optical_frequencies_cm-1": [40, 46, 55, 57, 68, 70, 83, 94, 114, 143, 176, 178, 186, 199, 235, 260, 261, 264, 294, 301, 352, 385, 391, 406, 413, 421, 444, 450, 458, 471, 494, 501, 519, 520, 532, 554, 625, 629, 664, 670, 705, 720, 759, 768, 789, 809, 825, 852, 1511, 1522, 1530, 1535, 1563, 1564, 3390, 3392, 3411, 3411, 3462, 3462, 3484, 3485, 3500, 3500, 3558, 3558], "highest_polar_longitudinal_frequency_cm-1": 3559}, "ground_state": {"method": "r²SCAN+rVV10", "program": "dft", "energy_above_hull_meV_per_atom": 0, "magnetic_order": "none"}, "notes_on_the_results": {"notes": ["Light that passes straight through the layers has indices of 1.806 and 1.822, which differ by 0.017.", "For a field straight across the layers the static permittivity is 4.72. Of the 1.49 that the ions add to the mean permittivity, 0.28 comes from the vibration at 469 cm⁻¹ (kinetic energy 35% N, 33% H and 28% Li), 0.17 from that at 492 cm⁻¹ (50% N, 25% H and 20% Li) and 0.15 from that at 542 cm⁻¹ (67% Li, 21% N and 11% H). The lowest vibration that adds 0.1 or more is at 447 cm⁻¹ (77% N and 11% H), and adds 0.14. The polar vibrations' mean frequency, weighted by what each adds and taken over inverse squares, is 315 cm⁻¹. That leaves out those under 112 cm⁻¹, which together add only 0.06.", "The lowest optical vibration's kinetic energy is 83% Sn and 14% N, and the highest one's 92% H.", "The structure's symmetry forbids piezoelectricity."], "on_the_method": {"known_error": "In our tests against measurements, in r²SCAN, electronic permittivities of main-group and closed-shell compounds were typically 4% too high (65 crystals), and static ones under 20 were 4% off (85, mostly measured at room temperature), but no tested crystal was molecular or hydrogen-bonded."}}, "run_times": {"this_property": ["r²SCAN+rVV10 finite-difference Γ-point phonons with their ground state (44 atoms, 24 k-points): 5.4 min on 16 vCPUs (AMD EPYC).", "r²SCAN DFPT permittivity and Born charges with their ground state (44 atoms, 24 k-points, further k-points of its own for the field's response): 32 s on 16 vCPUs (AMD EPYC).", "Together these used 95 vCPU-minutes."]}}